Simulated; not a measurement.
{"formula": "LiScPdGe", "space_group": "F-43m", "property": "refractive index and optical absorption", "method": {"name": "r²SCAN by independent particles, moved to HSE06's gap, without excitons, local fields, phonons or spin–orbit coupling", "program": "dft", "known_error": "In our tests on 54 crystals with direct gaps over 1.2 eV, it missed the refractive index measured below the gap by 3% on average, while Abbe numbers were about a quarter too high, and absorption near the edge was often only half the measured."}, "notes": ["The onsets share the error of HSE06's gap. In our tests on nine compounds of Pd, Pt or Ir without moments, none an oxide, fluoride or chloride, HSE06 missed the measured gap by 0.3 eV on average, either way.", "Coordinates of k are in the reciprocal axes of the conventional cell.", "The remaining notes are on the crystal's structure and ground state.", "In an intermetallic compound, boride, carbide or silicide of a transition metal, the gap in r²SCAN can be too wide as well as too narrow."], "caution": "Some of these results are doubtful; see the notes after them.", "values": {"refractive_index_at_long_wavelengths": 4.26, "electronic_permittivity": 18.2, "refractive_index_at_589_nm": 4.44, "abbe_number": null, "onset_of_direct_absorption_at_1_per_μm_eV": 1.29, "onset_above_band_gap_eV": 0.5, "onset_of_direct_absorption_at_10_per_μm_eV": 1.3, "direct_absorption_at_589_nm_per_μm": 37, "efficiency_of_an_ideal_solar_cell_0.5_μm_thick_by_direct_absorption_percent": 16.4}, "structure": {"cell": {"a": 6.253}, "sites": [["Li", "4a", 0, 0, 0], ["Sc", "4c", 0.25, 0.25, 0.25], ["Pd", "4b", 0.5, 0.5, 0.5], ["Ge", "4d", 0.75, 0.75, 0.75]], "relaxed_in": "r²SCAN", "starting_structure": "a calculated one from the Open Quantum Materials Database"}, "ground_state": {"method": "r²SCAN", "program": "dft", "energy_above_hull_meV_per_atom": 0, "magnetic_order": "none"}, "notes_on_the_results": {"notes": ["Every transition is moved up by 0.15 eV, which makes the least direct gap 1.29 eV, as in HSE06. The band gap in HSE06 is 0.79 eV, and without phonons nothing is absorbed between the two.", "The transition across r²SCAN's least direct gap, at a point near k = (0.26, 0.16, 0), is allowed: its Kane energy 2|p|²/m is 1.96 eV, as a mean over polarisations.", "Up to 8 eV, the mean ε₂, smoothed by 0.1 eV, has peaks of 24 at 2.8 eV, 17 at 4.1 eV and 5.1 at 7.7 eV.", "Light of 589 nm lies above the direct gap, so the index there is the real part of a complex one, which we haven't tested and which can change fast with the wavelength. The index doesn't rise from 656 nm to 486, where it is 4.62 and 4.39, so it has no Abbe number.", "Sunlight (AM1.5G) offers 55.3 mA/cm² above the band gap of 0.79 eV, of which a film 500 nm thick on a mirror, with no reflection at its front, absorbs 36.1 by direct transitions. With only the radiative loss of a perfect absorber with that gap, a film's efficiency would be 16.4%. With so indirect a gap a real film also absorbs with a phonon's help, as silicon does, and could be far more efficient."]}, "run_times": {"this_property": ["HSE06 single point with band energies (4 atoms, 6×6×6 k-mesh, bands at 3 k-points): 9 s on 16 vCPUs (Intel Xeon).", "r²SCAN single point with independent-particle optics (4 atoms, 8×8×8 k-mesh, 47 bands, k·p interpolation between the k-points): 12 s on 4 vCPUs (AMD EPYC).", "r²SCAN single point with independent-particle optics (4 atoms, 8×8×8 k-mesh, 1 k-point for the optics, 17 empty bands): 4 s on 4 vCPUs (AMD EPYC).", "Together these used 3.5 vCPU-minutes."]}}